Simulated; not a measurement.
{"formula": "MgZnSe2", "space_group": "Cm", "property": "Raman spectrum", "method": {"name": "harmonic modes at Γ, from force constants by displacements in r²SCAN+rVV10, and Born charges and Raman tensors by perturbation theory in r²SCAN, with Placzek's formula for a powder's areas at 532 nm and 300 K, off resonance", "program": "The DFT code, with our own scripts for the modes, their symmetries and their areas", "known_error": "In our tests on 40 insulators, half of 110 measured Raman lines were met within 1.4%, and nine in ten within 7%; the line of largest area was the one that is measured strongest in 8 of 10 crystals (whose spectra we took from memory), and no efficiency was set against a measured one."}, "notes": ["Strongest means of largest area. Widths aren't calculated, and a narrow line may stand taller.", "Only a few kinds of bond are examined in naming a mode's motion, so it may also stretch others.", "The remaining notes are on the crystal's structure and ground state.", "The gap in r²SCAN+rVV10 is typically 20 to 30% too narrow, by our tests."], "caution": "Some of these results are doubtful; see the notes after them.", "values": {"lines_allowed_by_symmetry": 21, "strongest_line_cm-1": 70, "strongest_line_percent_of_area": 25, "strongest_line_efficiency_1e-9_per_cm_per_sr": 23, "total_efficiency_1e-9_per_cm_per_sr": 92, "lines": [{"frequency_cm-1": 53, "symmetry": "A″", "area_percent_of_strongest": 10, "kinetic_energy_and_motion": "Se 60%, Zn 30%"}, {"frequency_cm-1": 54, "symmetry": "A′", "area_percent_of_strongest": 2, "kinetic_energy_and_motion": "Se 60%, Zn 30%"}, {"frequency_cm-1": 68, "symmetry": "A″", "area_percent_of_strongest": 23, "kinetic_energy_and_motion": "Se 59%, Zn 28%"}, {"frequency_cm-1": 70, "symmetry": "A″", "area_percent_of_strongest": 100, "kinetic_energy_and_motion": "Se 63%, Zn 21%, Mg 16%"}, {"frequency_cm-1": 93, "symmetry": "A′", "area_percent_of_strongest": 64, "kinetic_energy_and_motion": "Se 57%, Zn 29%"}, {"frequency_cm-1": 94, "symmetry": "A′", "area_percent_of_strongest": 74, "kinetic_energy_and_motion": "Se 53%, Zn 36%"}, {"frequency_cm-1": 159, "symmetry": "A′", "area_percent_of_strongest": 3, "kinetic_energy_and_motion": "Se 74%, Zn 24%"}, {"frequency_cm-1": 160, "symmetry": "A′", "area_percent_of_strongest": 20, "kinetic_energy_and_motion": "Se 77%, Zn 19%"}, {"frequency_cm-1": 176, "symmetry": "A′", "area_percent_of_strongest": 6, "kinetic_energy_and_motion": "Se 81%, Zn 15%"}, {"frequency_cm-1": 196, "symmetry": "A″", "area_percent_of_strongest": 3, "kinetic_energy_and_motion": "Se 51%, Zn 49%; stretches Zn–Se"}, {"frequency_cm-1": 199, "symmetry": "A″", "area_percent_of_strongest": 7, "kinetic_energy_and_motion": "Se 55%, Zn 45%; stretches Zn–Se"}, {"frequency_cm-1": 202, "symmetry": "A′", "area_percent_of_strongest": 7, "kinetic_energy_and_motion": "Zn 57%, Se 42%; stretches Zn–Se"}, {"frequency_cm-1": 205, "symmetry": "A′", "area_percent_of_strongest": 2, "kinetic_energy_and_motion": "Se 50%, Zn 50%; stretches Zn–Se"}, {"frequency_cm-1": 209, "symmetry": "A′", "area_percent_of_strongest": 6, "kinetic_energy_and_motion": "Se 57%, Zn 43%; stretches Zn–Se"}, {"frequency_cm-1": 212, "symmetry": "A′", "area_percent_of_strongest": 11, "kinetic_energy_and_motion": "Se 58%, Zn 42%; stretches Zn–Se"}, {"frequency_cm-1": 282, "symmetry": "A′", "area_percent_of_strongest": 15, "kinetic_energy_and_motion": "Mg 77%, Se 23%; stretches Mg–Se"}, {"frequency_cm-1": 284, "symmetry": "A″", "area_percent_of_strongest": 11, "kinetic_energy_and_motion": "Mg 76%, Se 24%; stretches Mg–Se"}, {"frequency_cm-1": 286, "symmetry": "A″", "area_percent_of_strongest": 17, "kinetic_energy_and_motion": "Mg 75%, Se 24%; stretches Mg–Se"}, {"frequency_cm-1": 289, "symmetry": "A′", "area_percent_of_strongest": 11, "kinetic_energy_and_motion": "Mg 84%, Se 15%; stretches Mg–Se"}, {"frequency_cm-1": 301, "symmetry": "A′", "area_percent_of_strongest": 9, "kinetic_energy_and_motion": "Mg 85%; stretches Mg–Se"}, {"frequency_cm-1": 309, "symmetry": "A′", "area_percent_of_strongest": 5, "kinetic_energy_and_motion": "Mg 89%; stretches Mg–Se"}], "optical_modes_by_where_symmetry_allows_them": {"Raman and infrared": "14A′ + 7A″"}, "mean_electronic_permittivity": 5.19}, "structure": {"cell": {"a": 13.558, "b": 4.078, "c": 7.106, "beta": 99.82}, "sites": [["Mg", "2a", 0, 0, 0], ["Mg", "2a", 0.2461, 0, 0.7402], ["Zn", "2a", 0.4944, 0, 0.492], ["Zn", "2a", 0.7483, 0, 0.2495], ["Se", "2a", 0.1913, 0, 0.0683], ["Se", "2a", 0.4371, 0, 0.8005], ["Se", "2a", 0.6781, 0, 0.5452], ["Se", "2a", 0.932, 0, 0.3161]], "relaxed_in": "r²SCAN+rVV10", "starting_structure": "a calculated one from the Alexandria database"}, "ground_state": {"method": "r²SCAN+rVV10", "program": "dft", "energy_above_hull_meV_per_atom": 26, "magnetic_order": "none"}, "notes_on_the_results": {"notes": ["The line at 94 cm⁻¹ is 74% as strong as the strongest, so the calculation's error could make them change places.", "A spectrum might not resolve the strongest and the line at 68.2 cm⁻¹. As one line, they would have an efficiency of 27.9 × 10⁻⁹ per cm and steradian, but only vibrations that symmetry makes equal count as one line here.", "For the three strongest lines, the sites with at least 15% of the kinetic energy are: Se3 (48%), Zn2 (21%) and Mg2 (16%) in the A″ line at 70 cm⁻¹; Zn1 (19%), Zn2 (17%) and Se1 (15%) in the A′ line at 94 cm⁻¹; Se2 (23%), Se1 (20%) and Zn2 (16%) in the A′ line at 93 cm⁻¹. An element's sites are numbered in the structure's order.", "With a least direct gap of only 2.50 eV in r²SCAN+rVV10, the Raman strengths are rough, and in our test a gap of 1.2 eV gave ZnO the wrong strongest line. They grow fast as a gap narrows, so any error in the gap shows in them, and a laser of 2.33 eV that is near the real gap, or above it, gives other strengths, by resonance.", "Polar modes are given at their transverse frequencies, with only the Raman area that is scattered within about 15 cm⁻¹ of those. Their longitudinal and oblique waves scatter at other frequencies, up to 340 cm⁻¹, and are left out of the lines, the total and the shares.", "A separate calculation of its harmonic spectrum, by frozen waves, found no imaginary mode at its own wavevectors."]}, "run_times": {"this_property": ["r²SCAN+rVV10 finite-difference Γ-point phonons with their ground state (8 atoms, 80 k-points): 85 s on 16 vCPUs (AMD EPYC).", "r²SCAN DFPT permittivity and Born charges with their ground state (8 atoms, 80 k-points, further k-points of its own for the field's response): 27 s on 16 vCPUs (AMD EPYC).", "r²SCAN DFPT Raman tensors and χ⁽²⁾ with their ground state (8 atoms, 144 k-points, 405-point k-mesh for the density and further k-points of its own for the field's response): 6.0 min on 16 vCPUs (AMD EPYC).", "Together these used 2.1 vCPU-hours."]}}